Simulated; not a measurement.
{"material": "Im-3m Mo(110) on I4/mcm CuAl₂(211)", "family": "joints between two conductors", "design": {"substrate": "CuAl2", "film": "Mo", "fit": 1}, "method": "One abrupt interface between two stoichiometric slabs in vacuum, at 0 K, with the film strained to the substrate. Indices are on the axes of each space group's standard setting. Each crystal was relaxed beforehand in r²SCAN+rVV10 in VASP. The learned potential PET-MAD ranked its faces and endings, and with D3 chose the arrangement, and but for magnetic metals and some other magnets set the film's thinning and inner displacements and each slab's far face, which DFT holds as they are. r²SCAN+rVV10 in our DFT code (PAW, 480 eV, dipole correction) relaxed up to 6 Å on each side of the interface, and the same atoms of each slab alone, for up to three pairs of endings. The values are those of the pair with the highest work of separation less the cost of its two cuts, which is the potential's less what the bare slabs gain in DFT.", "check_against_measurements": {"summary": "The works were compared with published values for 30 pairs. The 6 pairs of solid elements, whose values rest on estimated surface energies, were 0.27 J/m² off (root mean square), but the 24 of a metal on a carbide, nitride or boride, mostly measured as liquid drops and then raised by 28% (the median by which the solid metals' calculated surface energies exceed their liquids' measured surface tensions), were 1.3 J/m² too high on average, and their differences hardly beat predicting none (1.15 against 1.26 J/m²). The work functions of 41 faces, nearly all of elements, were 0.31 eV off, and 0.11 eV too low on average. Works between other compounds, and the distance, are unchecked. About a fifth of the library was added after this comparison: most of its magnets, ordered alloys and semimetals, every crystal of over 24 atoms, and those with Pr, Nd or a noble gas.", "properties": {"work of separation": {"bar": "missed, with an error in a change of 1.18 J/m², against a bar of 0.45 and 1.44 for predicting no change", "least_change_taken_as_resolved": "1.45 J/m²"}, "contact potential": {"bar": "missed, with an error in a change of 0.41 eV, against a bar of 0.30 and 0.82 for predicting no change", "least_change_taken_as_resolved": "0.45 eV"}}}, "warnings": ["Nothing tests how far the two crystals would react in time, or whether this interface could be grown. Other faces, endings or oxygen contents can give very different values."], "substrate": {"formula": "CuAl2", "space_group": "I4/mcm", "lattice_lengths_A": [5.99, 5.99, 4.791], "face": "(211)", "cells_in_the_ending": 1, "outer_planes_before_relaxing": "CuAl, Al₂ at 0.6 Å, CuAl at 1.1 Å, CuAl at 2.4 Å", "on_the_relaxed_bare_face": "each element's outermost atom lies at a depth of 0.0 Å for Cu and 0.4 Å for Al", "bare_work_function_eV": 4.23}, "film": {"formula": "Mo", "space_group": "Im-3m", "lattice_lengths_A": [3.149, 3.149, 3.149], "face": "(110)", "cells_in_the_ending": 1, "outer_planes_before_relaxing": "Mo, Mo at 2.2 Å", "note": "The lattice lengths are the unstrained crystal's, and the bare levels the strained film's.", "bare_work_function_eV": 4.67}, "fit": "16 cells of Mo(110) on 3 of CuAl₂(211), with [1-1-2] along [01-1], in 110.3 Å² and 186 atoms; the film is strained by −0.5% and −1.2% in the plane and +0.6% along its normal", "values": {"work_of_separation_J_per_m2": 3.86, "shortest_distance_across_A": 2.45, "contact_potential_eV": 0.44}, "standard_errors": {}, "definitions": {"work_of_separation_J_per_m2": "The energy to part the interface into two relaxed slabs, with the film still strained.", "shortest_distance_across_A": "The shortest distance between an atom of the substrate and one of the film.", "contact_potential_eV": "The film's work function less the substrate's, on the bare faces that join."}, "search": ["the learned potential PET-MAD, with D3's dispersion, relaxed 32 placings, and has a work of separation of 4.14 J/m² for this one", "CuAl₂ ends, before relaxing and in one cell of its face, in CuAl, Al₂ at 0.6 Å, CuAl at 1.1 Å, CuAl at 2.4 Å"], "other_endings": [], "bonding": "shortest distance across 2.45 Å (Mo–Cu, the film's atom first); contacts within 1.17 times their covalent radii and 0.7 Å of both atoms' shortest: Mo–Cu 16.3 per nm² at 2.45–3.26 Å, Mo–Al 33.5 per nm² at 2.53–3.21 Å", "structure": {"cell_A": [[-1.328, 7.555, 0.0], [-14.598, 0.0, 0.0], [0.0, 0.0, 38.4]], "symbols": "Cu Al Al Al Al Cu Cu Al Al Al Al Cu Cu Al Al Al Al Cu Cu Al Al Al Al Cu Cu Al Al Al Al Cu Cu Al Al Al Al Cu Cu Al Al Al Al Cu Cu Al Al Al Al Cu Cu Al Al Al Al Cu Cu Al Al Al Al Cu Cu Al Al Al Al Cu Cu Al Al Al Al Cu Cu Al Al Al Al Cu Cu Al Al Al Al Cu Cu Al Al Al Al Cu Mo Mo Mo Mo Mo Mo Mo Mo Mo Mo Mo Mo Mo Mo Mo Mo Mo Mo Mo Mo Mo Mo Mo Mo Mo Mo Mo Mo Mo Mo Mo Mo Mo Mo Mo Mo Mo Mo Mo Mo Mo Mo Mo Mo Mo Mo Mo Mo Mo Mo Mo Mo Mo Mo Mo Mo Mo Mo Mo Mo Mo Mo Mo Mo Mo Mo Mo Mo Mo Mo Mo Mo Mo Mo Mo Mo Mo Mo Mo Mo Mo Mo Mo Mo Mo Mo Mo Mo Mo Mo Mo Mo Mo Mo Mo Mo", "substrate_atoms": 90, "positions_from_the_learned_potential_A": [[-7.81, 7.14, 7.65], [-8.92, 3.02, 8.02], [-6.76, 5.01, 8.21], [-8.95, 0.11, 8.1], [-6.51, 1.86, 8.42], [-9.19, 5.42, 8.65], [-5.54, 3.69, 9.92], [-8.02, 7.13, 10.14], [-9.19, 1.49, 10.44], [-7.99, 4.08, 10.56], [-10.51, 6.04, 10.81], [-6.74, 1.94, 11.05], [-7.95, 0.22, 12.23], [-5.52, 3.68, 12.45], [-8.04, 5.61, 12.74], [-5.53, 0.65, 12.84], [-8.02, 2.62, 13.1], [-10.5, 6.06, 13.35], [-6.8, 4.38, 14.64], [-8.0, 0.33, 14.79], [-5.68, 2.1, 15.12], [-9.27, 4.86, 15.09], [-6.9, 6.79, 15.36], [-8.15, 2.66, 15.54], [-9.4, 1.21, 17.12], [-6.24, 5.05, 17.45], [-9.57, 6.55, 17.34], [-7.15, 1.89, 17.56], [-8.7, 4.09, 17.54], [-7.37, 7.25, 17.74], [-2.94, 7.14, 7.65], [-4.05, 3.02, 8.02], [-1.9, 5.01, 8.21], [-4.08, 0.11, 8.1], [-1.64, 1.86, 8.42], [-4.33, 5.42, 8.65], [-0.67, 3.69, 9.92], [-3.15, 7.13, 10.14], [-4.32, 1.49, 10.44], [-3.12, 4.08, 10.56], [-5.64, 6.04, 10.81], [-1.88, 1.94, 11.05], [-3.08, 0.22, 12.23], [-0.66, 3.68, 12.45], [-3.17, 5.61, 12.74], [-0.66, 0.65, 12.84], [-3.18, 2.54, 13.18], [-5.6, 6.03, 13.37], [-1.99, 4.21, 14.63], [-3.02, 0.14, 14.76], [-0.73, 2.08, 15.14], [-4.39, 4.65, 15.18], [-1.99, 6.66, 15.38], [-3.23, 2.38, 15.7], [-3.94, 0.4, 17.15], [-2.21, 3.57, 17.53], [-3.83, 5.86, 17.53], [-1.62, 0.89, 17.49], [-4.7, 2.71, 17.64], [-1.5, 6.06, 17.68], [-12.68, 7.14, 7.65], [-13.79, 3.02, 8.02], [-11.63, 5.01, 8.21], [-13.82, 0.11, 8.1], [-11.38, 1.86, 8.42], [-14.06, 5.42, 8.65], [-10.4, 3.69, 9.92], [-12.89, 7.13, 10.14], [-14.05, 1.49, 10.44], [-12.86, 4.08, 10.56], [-15.37, 6.04, 10.81], [-11.61, 1.94, 11.05], [-12.81, 0.22, 12.23], [-10.39, 3.68, 12.45], [-12.9, 5.61, 12.74], [-10.4, 0.65, 12.84], [-12.89, 2.6, 13.13], [-15.37, 6.01, 13.35], [-11.65, 4.34, 14.56], [-12.81, 0.3, 14.69], [-10.49, 2.17, 15.07], [-14.14, 4.6, 14.95], [-11.76, 6.76, 15.38], [-12.86, 2.61, 15.66], [-14.0, 0.82, 16.88], [-11.49, 4.21, 17.38], [-13.93, 6.3, 16.98], [-11.77, 1.39, 17.54], [-14.1, 3.54, 17.54], [-11.84, 6.67, 17.77], [-10.16, 6.94, 30.75], [-10.82, 5.52, 28.61], [-10.15, 6.93, 26.37], [-10.82, 5.51, 24.14], [-10.13, 6.89, 21.9], [-10.73, 5.43, 19.72], [-7.5, 7.41, 30.75], [-8.16, 5.99, 28.61], [-7.5, 7.41, 26.37], [-8.16, 5.98, 24.15], [-7.49, 7.38, 21.91], [-8.15, 5.84, 19.69], [-3.52, 0.32, 30.75], [-5.51, 6.46, 28.61], [-3.52, 0.32, 26.37], [-5.51, 6.46, 24.14], [-3.53, 0.34, 21.93], [-5.49, 6.49, 19.68], [-0.87, 0.8, 30.75], [-2.86, 6.93, 28.61], [-0.86, 0.8, 26.37], [-2.85, 6.94, 24.14], [-0.86, 0.82, 21.87], [-2.88, 6.98, 19.77], [-12.81, 1.27, 30.75], [-14.8, 7.4, 28.61], [-12.81, 1.27, 26.37], [-14.8, 7.41, 24.13], [-12.85, 1.29, 21.89], [-14.76, 7.49, 19.53], [-10.16, 1.74, 30.75], [-10.82, 0.32, 28.61], [-10.15, 1.74, 26.37], [-10.82, 0.32, 24.14], [-10.15, 1.73, 21.92], [-10.81, 0.39, 19.86], [-7.5, 2.21, 30.75], [-8.16, 0.79, 28.61], [-7.5, 2.21, 26.37], [-8.16, 0.79, 24.14], [-7.51, 2.18, 21.88], [-8.15, 0.66, 19.65], [-4.85, 2.69, 30.75], [-5.51, 1.27, 28.61], [-4.84, 2.68, 26.37], [-5.51, 1.27, 24.14], [-4.86, 2.7, 21.91], [-5.5, 1.24, 19.73], [-2.19, 3.16, 30.75], [-2.86, 1.74, 28.61], [-2.19, 3.16, 26.37], [-2.85, 1.75, 24.14], [-2.2, 3.17, 21.91], [-2.91, 1.79, 19.67], [-14.14, 3.63, 30.75], [-14.8, 2.21, 28.61], [-14.13, 3.63, 26.37], [-14.8, 2.22, 24.14], [-14.15, 3.65, 21.91], [-14.88, 2.22, 19.61], [-11.48, 4.1, 30.75], [-12.14, 2.68, 28.61], [-11.48, 4.1, 26.37], [-12.15, 2.69, 24.14], [-11.49, 4.09, 21.89], [-12.21, 2.77, 19.72], [-8.83, 4.57, 30.75], [-9.49, 3.16, 28.61], [-8.83, 4.57, 26.37], [-9.49, 3.15, 24.14], [-8.8, 4.52, 21.9], [-9.56, 3.0, 19.66], [-6.18, 5.05, 30.75], [-6.84, 3.63, 28.61], [-6.17, 5.04, 26.37], [-6.83, 3.62, 24.15], [-6.17, 5.04, 21.9], [-6.83, 3.57, 19.62], [-3.52, 5.52, 30.75], [-4.18, 4.1, 28.61], [-3.52, 5.52, 26.37], [-4.18, 4.11, 24.15], [-3.52, 5.54, 21.92], [-4.17, 4.18, 19.7], [-15.47, 5.99, 30.75], [-1.53, 4.57, 28.61], [-15.46, 5.99, 26.37], [-1.53, 4.58, 24.14], [-15.43, 6.01, 21.87], [-1.49, 4.63, 19.77], [-12.81, 6.46, 30.75], [-13.47, 5.04, 28.61], [-12.81, 6.46, 26.37], [-13.47, 5.05, 24.14], [-12.81, 6.46, 21.88], [-13.42, 5.13, 19.55]], "relaxed_positions_A": [[-7.81, 7.14, 7.65], [-8.92, 3.02, 8.02], [-6.76, 5.01, 8.21], [-8.95, 0.11, 8.1], [-6.51, 1.86, 8.42], [-9.19, 5.42, 8.65], [-5.54, 3.69, 9.92], [-8.02, 7.13, 10.14], [-9.19, 1.49, 10.44], [-7.99, 4.08, 10.56], [-10.51, 6.04, 10.81], [-6.74, 1.94, 11.05], [-7.95, 0.22, 12.23], [-5.52, 3.68, 12.45], [-8.04, 5.61, 12.74], [-5.53, 0.65, 12.84], [-8.03, 2.62, 13.13], [-10.49, 6.06, 13.34], [-6.8, 4.41, 14.65], [-7.97, 0.35, 14.79], [-5.66, 2.16, 15.12], [-9.27, 4.89, 15.13], [-6.86, 6.81, 15.39], [-8.13, 2.68, 15.59], [-9.4, 1.3, 17.23], [-6.26, 5.03, 17.45], [-9.57, 6.6, 17.35], [-7.1, 1.93, 17.59], [-8.75, 4.12, 17.59], [-7.35, 7.26, 17.76], [-2.94, 7.14, 7.65], [-4.05, 3.02, 8.02], [-1.9, 5.01, 8.21], [-4.08, 0.11, 8.1], [-1.64, 1.86, 8.42], [-4.33, 5.42, 8.65], [-0.67, 3.69, 9.92], [-3.15, 7.13, 10.14], [-4.32, 1.49, 10.44], [-3.12, 4.08, 10.56], [-5.64, 6.04, 10.81], [-1.88, 1.94, 11.05], [-3.08, 0.22, 12.23], [-0.66, 3.68, 12.45], [-3.17, 5.61, 12.74], [-0.66, 0.65, 12.84], [-3.19, 2.52, 13.17], [-5.6, 6.03, 13.36], [-1.98, 4.21, 14.55], [-3.01, 0.15, 14.76], [-0.71, 2.1, 15.11], [-4.37, 4.71, 15.21], [-2.01, 6.62, 15.39], [-3.2, 2.4, 15.7], [-3.94, 0.48, 17.19], [-2.18, 3.84, 17.35], [-3.88, 5.96, 17.54], [-1.62, 1.06, 17.51], [-4.63, 2.79, 17.65], [-1.58, 6.29, 17.73], [-12.68, 7.14, 7.65], [-13.79, 3.02, 8.02], [-11.63, 5.01, 8.21], [-13.82, 0.11, 8.1], [-11.38, 1.86, 8.42], [-14.06, 5.42, 8.65], [-10.4, 3.69, 9.92], [-12.89, 7.13, 10.14], [-14.05, 1.49, 10.44], [-12.86, 4.08, 10.56], [-15.37, 6.04, 10.81], [-11.61, 1.94, 11.05], [-12.81, 0.22, 12.23], [-10.39, 3.68, 12.45], [-12.9, 5.61, 12.74], [-10.4, 0.65, 12.84], [-12.89, 2.6, 13.13], [-15.37, 6.01, 13.35], [-11.64, 4.34, 14.56], [-12.81, 0.3, 14.69], [-10.46, 2.19, 15.08], [-14.12, 4.62, 14.97], [-11.76, 6.73, 15.39], [-12.83, 2.61, 15.66], [-13.99, 0.85, 16.89], [-11.53, 4.28, 17.33], [-13.98, 6.23, 17.06], [-11.77, 1.39, 17.53], [-14.11, 3.48, 17.57], [-11.86, 6.71, 17.77], [-10.14, 6.95, 30.81], [-10.8, 5.53, 28.66], [-10.13, 6.95, 26.42], [-10.8, 5.53, 24.19], [-10.12, 6.92, 21.96], [-10.72, 5.46, 19.74], [-7.48, 7.42, 30.81], [-8.14, 6.01, 28.66], [-7.48, 7.42, 26.42], [-8.14, 6.0, 24.19], [-7.47, 7.41, 21.95], [-8.14, 5.9, 19.73], [-3.5, 0.34, 30.81], [-5.49, 6.48, 28.66], [-3.5, 0.34, 26.42], [-5.49, 6.48, 24.19], [-3.52, 0.36, 21.97], [-5.48, 6.51, 19.73], [-0.85, 0.81, 30.81], [-2.84, 6.95, 28.66], [-0.84, 0.81, 26.42], [-2.83, 6.96, 24.18], [-0.84, 0.84, 21.94], [-2.86, 7.02, 19.83], [-12.79, 1.29, 30.81], [-14.78, 7.42, 28.66], [-12.79, 1.28, 26.42], [-14.78, 7.43, 24.18], [-12.81, 1.3, 21.95], [-14.72, 7.5, 19.62], [-10.14, 1.76, 30.81], [-10.8, 0.34, 28.66], [-10.13, 1.76, 26.42], [-10.8, 0.33, 24.19], [-10.13, 1.75, 21.97], [-10.78, 0.41, 19.86], [-7.48, 2.23, 30.81], [-8.14, 0.81, 28.66], [-7.48, 2.23, 26.42], [-8.14, 0.81, 24.18], [-7.48, 2.21, 21.95], [-8.13, 0.72, 19.71], [-4.83, 2.7, 30.81], [-5.49, 1.28, 28.66], [-4.83, 2.7, 26.42], [-5.49, 1.28, 24.19], [-4.83, 2.71, 21.96], [-5.48, 1.27, 19.76], [-2.17, 3.18, 30.81], [-2.84, 1.76, 28.66], [-2.17, 3.17, 26.42], [-2.83, 1.76, 24.19], [-2.18, 3.19, 21.96], [-2.88, 1.81, 19.74], [-14.12, 3.65, 30.81], [-14.78, 2.23, 28.66], [-14.12, 3.65, 26.42], [-14.78, 2.24, 24.19], [-14.12, 3.66, 21.95], [-14.83, 2.22, 19.72], [-11.46, 4.12, 30.81], [-12.13, 2.7, 28.66], [-11.46, 4.12, 26.42], [-12.13, 2.7, 24.18], [-11.47, 4.12, 21.94], [-12.17, 2.78, 19.74], [-8.81, 4.59, 30.81], [-9.47, 3.17, 28.66], [-8.81, 4.59, 26.42], [-9.47, 3.17, 24.18], [-8.79, 4.56, 21.96], [-9.5, 3.04, 19.75], [-6.16, 5.06, 30.81], [-6.82, 3.64, 28.66], [-6.15, 5.06, 26.42], [-6.82, 3.64, 24.19], [-6.15, 5.06, 21.96], [-6.8, 3.62, 19.69], [-3.5, 5.54, 30.81], [-4.16, 4.12, 28.66], [-3.5, 5.53, 26.42], [-4.16, 4.12, 24.19], [-3.5, 5.56, 21.96], [-4.14, 4.2, 19.75], [-15.45, 6.01, 30.81], [-1.51, 4.59, 28.66], [-15.44, 6.01, 26.42], [-1.51, 4.6, 24.19], [-15.43, 6.03, 21.92], [-1.47, 4.64, 19.74], [-12.79, 6.48, 30.81], [-13.45, 5.06, 28.66], [-12.79, 6.48, 26.42], [-13.46, 5.06, 24.18], [-12.78, 6.48, 21.94], [-13.42, 5.13, 19.63]], "largest_force_eV_per_A": 0.065}, "run_times": ["structure search with the learned potential PET-MAD and D3 (186 atoms): 293 s on 16 vCPUs (AMD EPYC).", "r²SCAN+rVV10 relaxation of a slab in our DFT code, 3 runs (90 to 186 atoms): 91 to 575 s each on 16 vCPUs (AMD EPYC, Intel Xeon).", "r²SCAN+rVV10 single point of a slab in our DFT code, 3 runs (90 to 186 atoms): 55 to 291 s each on 16 vCPUs (AMD EPYC)."]}